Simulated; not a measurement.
{"series": "Guests making the same hops into vacancies of amorphous Ru₃₇Ta₃₇N₂₆, in which only the guest changes", "guest": "Zn", "host": "amorphous Ru₃₇Ta₃₇N₂₆", "what": "One Zn atom on a site of Ru or Ta, hopping into a vacancy of that site's element beside it. A real glass needn't diffuse by vacancies, which can close up, above all when it's warm.", "method": "Plane-wave PAW DFT in our DFT code, in neutral cells at the host's own lattice, with a Gaussian smearing of 0.1 eV and no vibrational terms. r²SCAN relaxed the atoms to about 0.025 eV/Å, and ran climbing-image elastic bands to 0.06, at the one k-point (¼, ¼, ¼) and without the program's default test that a top has only one unstable direction. Its energies are single points with a search for lower electronic states, on a shifted 2×2×2 mesh, with a smooth cutoff centred on 510 eV, and are extrapolated to no smearing. PBEsol and RPBE have the same structures, scaled to the host's volume in that functional, with no relaxation or search of their own, so a very low barrier can come out negative. They start from r²SCAN's state, or for a foreign guest from V to Ni afresh, with a moment on it.", "search": "The learned potential PET-MAD-S 1.6 tried 24 random vacancies, each with up to three of its nearest like atoms. 21 stayed open at both ends of a hop with a barrier, and each took its easiest such hop. r²SCAN ran 12 of them for the host's own atom, and these are among those that it confirmed. So they aren't a fair sample of all its sites, and probably favour that atom over a guest. A guest starts from that atom's band. The potential also relaxed three bowed paths for it, and r²SCAN ran the lowest that went another way, if that was about as low. Other neighbours' hops, and the vacancy's way back round the guest, weren't tried.", "definitions": "The substitution energy is that of exchanging a host atom for the guest, with both elements as reservoirs. It and the binding count from any lower state to which the host relaxed once its atom was put back (host_settled_by_eV). A vacancy's formation energy is against its own element too. The binding is positive where the guest makes the vacancy cheaper to form. The barrier is the path's top over its start. The activation over the host's own atom is the guest's barrier, less that atom's on the same hop and less the binding. An element's reference is its crystal, relaxed in each functional: hexagonal close-packed Zn; hexagonal close-packed Ru; body-centred cubic Ta. A rate is (kT/h) exp(−barrier/kT), with that prefactor assumed, for a guest that is already at the start. It ignores the hop back, and so is no rate of diffusion. Neighbours lie within 0.45 Å of the sum of the two covalent radii. Charges and volumes are Bader's, and are null where the program warned of unstable basins at or beside the guest, and for Be, whose charges proved erratic. Moments are Hirshfeld's, and in a host that is otherwise no magnet a small one on the cell alone may be an artefact. atoms_near lists those within 3.6 Å of the guest, by their x, y and z from it in Å. band is at the one k-point, and gives each image's distance of the guest from its start in Å, and its energy in eV. Of the other bands, an unfinished one was usually stopped as too high, so its top is no saddle, and one to no well ends under 0.05 eV below its top. band's_warnings are the program's own codes. estimated_change_at_a_relaxed_volume_eV comes from the pressures and the bulk modulus, and isn't included in any value.", "lab_check": "This sort of host hasn't been checked. In metallic glasses, changes between guests in the main method's mean activation over the host's own atom missed those in measured activation energies of diffusion by 105% of their size.", "known_errors": "Sites differ, and one guest's barriers in one host scatter by a median 60% of their mean. A missed path leaves a barrier too high. Twice as many bowed paths from another seed moved 48 barriers by a mean of 0.000 eV (0.0% of their mean size). Going from the one k-point to the mesh moved 1309 barriers of voids and vacancies by a mean of 0.05 eV (5% of their mean size), and a 3×3×3 mesh then moved 16 voids' barriers by a mean of 0.02 eV (1% of their mean size). VASP's r²SCAN, on the same structures, differed from 23 barriers by a mean of 0.005 eV (0.5% of their mean size). The test of a top's order left 13 voids' barriers unchanged, 12 of them in metallic glasses. Three more, in trial cells of nitrides, gave no comparison, as the repeat found a lower start. No larger cell was tried.", "the_host": {"cells": "3 periodic cells with no surface, chosen from four or five for a low energy and no strong Bragg peak, though so small a cell can be partly ordered or demixed. Learned potentials quenched them from the melt (NEP89, under 1 GPa, at about 40 and 100 K/ps), with springs to keep hot anions from pairing. The learned PET-MAD-S 1.6 annealed each briefly and kept whichever of 540 or more local disturbances, swaps of unlike atoms among them, lowered it, and r²SCAN relaxed it to about zero stress. Such a glass can still settle further, and a deposited film can be more porous, less pure or crystalline.", "atoms_in_a_cell": {"N": 28, "Ru": 40, "Ta": 40}, "in_r²SCAN_without_spin": {"density_g_cm3": 13.24, "one_cell's_rough_bulk_modulus_GPa": 230, "states_at_the_Fermi_level_per_eV_and_atom": 0.48, "mean_Bader_charges_e": {"N": -1.59, "Ru": -0.57, "Ta": 1.68}}}, "over_the_hops": {"on_Ru_sites": {"substitution_energy_eV": {"count": 2, "mean": {"r²SCAN": 0.35, "PBEsol": 0.24, "RPBE": 0.32}, "r²SCAN's_range": [0.2, 0.49], "r²SCAN's_standard_error": 0.14, "methods'_agreement_beyond_0.05_eV": {"on_each_member's_sign": {"agree": 2, "disagree": 0}, "on_each_pair's_order": {"agree": 1, "disagree": 0}}}, "binding_to_the_vacancy_eV": {"count": 1, "mean": {"r²SCAN": -0.08, "PBEsol": -0.24, "RPBE": -0.19}, "methods'_agreement_beyond_0.05_eV": {"on_each_member's_sign": {"agree": 1, "disagree": 0}}}, "barrier_eV": null, "activation_over_the_host's_own_atom_eV": null}, "on_Ta_sites": {"substitution_energy_eV": {"count": 2, "mean": {"r²SCAN": 1.8, "PBEsol": 1.91, "RPBE": 1.76}, "r²SCAN's_range": [1.51, 2.09], "r²SCAN's_standard_error": 0.29, "methods'_agreement_beyond_0.05_eV": {"on_each_member's_sign": {"agree": 2, "disagree": 0}, "on_each_pair's_order": {"agree": 1, "disagree": 0}}}, "binding_to_the_vacancy_eV": {"count": 2, "mean": {"r²SCAN": -0.39, "PBEsol": -0.33, "RPBE": -0.29}, "r²SCAN's_range": [-0.55, -0.23], "r²SCAN's_standard_error": 0.16, "methods'_agreement_beyond_0.05_eV": {"on_each_member's_sign": {"agree": 2, "disagree": 0}, "on_each_pair's_order": {"agree": 1, "disagree": 0}}}, "barrier_eV": {"count": 2, "mean": {"r²SCAN": 0.34, "PBEsol": 0.36, "RPBE": 0.36}, "r²SCAN's_range": [0.1, 0.58], "r²SCAN's_standard_error": 0.24, "methods'_agreement_beyond_0.05_eV": {"on_each_member's_sign": {"agree": 2, "disagree": 0}, "on_each_pair's_order": {"agree": 1, "disagree": 0}}}, "activation_over_the_host's_own_atom_eV": {"count": 2, "mean": {"r²SCAN": -0.78, "PBEsol": -0.87, "RPBE": -0.85}, "r²SCAN's_range": [-0.9, -0.66], "r²SCAN's_standard_error": 0.12, "methods'_agreement_beyond_0.05_eV": {"on_each_member's_sign": {"agree": 2, "disagree": 0}, "on_each_pair's_order": {"agree": 1, "disagree": 0}}}}}, "hops": [{"hop": 1, "cell": 1, "between_sites_of": "Ru", "no_barrier": "The guest hardly rests at its start, as its path rises by under 0.05 eV, on the band or in the single points.", "no_binding": "The pair falls from its start with hardly any barrier, so that is no resting place.", "substitution_energy_eV": {"r²SCAN": 0.2, "PBEsol": 0.16, "RPBE": 0.24}, "barrier_of_the_host's_own_atom_eV": {"r²SCAN": 0.83, "PBEsol": 0.74, "RPBE": 0.73}, "vacancy's_formation_energy_with_no_guest_eV": {"PBEsol": 1.61, "RPBE": 1.44}, "in_r²SCAN": {"with_no_vacancy": {"distance_from_the_site_Å": 0.1, "neighbours": {"Ru": {"count": 7, "shortest_Å": 2.48, "mean_Å": 2.76}, "Ta": {"count": 4, "shortest_Å": 2.7, "mean_Å": 2.76}}, "charge_e": -0.02, "volume_Å³": 12.3, "moment_μB": 0.0}, "at_the_start": {"neighbours": {"Ru": {"count": 5, "shortest_Å": 2.55, "mean_Å": 2.7}, "Ta": {"count": 5, "shortest_Å": 2.66, "mean_Å": 2.88}}, "charge_e": -0.01, "volume_Å³": 13.5, "moment_μB": 0.0}}}, {"hop": 2, "cell": 1, "between_sites_of": "Ta", "barrier_eV": {"r²SCAN": 0.58, "PBEsol": 0.58, "RPBE": 0.63}, "end_over_start_eV": {"r²SCAN": 0.07, "PBEsol": -0.02, "RPBE": -0.07}, "substitution_energy_eV": {"r²SCAN": 1.51, "PBEsol": 1.63}, "binding_to_the_vacancy_eV": {"r²SCAN": -0.23, "PBEsol": -0.13, "RPBE": -0.14}, "activation_over_the_host's_own_atom_eV": {"r²SCAN": -0.66, "PBEsol": -0.73, "RPBE": -0.8}, "barrier_of_the_host's_own_atom_eV": {"r²SCAN": 1.47, "PBEsol": 1.43, "RPBE": 1.57}, "vacancy's_formation_energy_with_no_guest_eV": {"r²SCAN": 2.0, "PBEsol": 2.26, "RPBE": 1.8}, "log10_of_the_hop's_rate_per_s": {"100 °C": {"r²SCAN": 5.1, "PBEsol": 5.1, "RPBE": 4.4, "spread": 0.7}, "400 °C": {"r²SCAN": 8.8, "PBEsol": 8.8, "RPBE": 8.4, "spread": 0.4}}, "in_r²SCAN": {"with_no_vacancy": {"distance_from_the_site_Å": 0.7, "neighbours": {"N": {"count": 1, "shortest_Å": 2.26, "mean_Å": 2.26}, "Ru": {"count": 4, "shortest_Å": 2.57, "mean_Å": 2.68}, "Ta": {"count": 5, "shortest_Å": 2.62, "mean_Å": 2.85}}, "charge_e": 0.13, "volume_Å³": 12.4, "moment_μB": 0.0}, "at_the_start": {"neighbours": {"N": {"count": 2, "shortest_Å": 2.04, "mean_Å": 2.14}, "Ru": {"count": 4, "shortest_Å": 2.55, "mean_Å": 2.71}, "Ta": {"count": 5, "shortest_Å": 2.75, "mean_Å": 3.05}}, "charge_e": 0.55, "volume_Å³": 11.4, "moment_μB": 0.0, "atoms_near": "N -1.31 -1.54 -0.27; N -1.54 1.53 -0.56; Ru -0.06 2.50 0.52; Ru 1.59 -0.50 -2.07; Ta 2.50 1.15 0.07; Ru -0.12 1.81 -2.11; N 0.96 -2.51 0.75; Ta 0.15 -2.49 -1.27; Ru 1.32 -1.04 2.28; Ta -1.04 -2.32 1.69; N -2.23 -0.36 2.24; Ru 1.45 1.71 2.41; Ta -2.46 1.77 1.30; Ta 2.88 -1.68 0.16; Ta -0.69 0.46 3.27"}, "at_the_top": {"neighbours": {"N": {"count": 2, "shortest_Å": 2.07, "mean_Å": 2.07}, "Ru": {"count": 3, "shortest_Å": 2.44, "mean_Å": 2.69}, "Ta": {"count": 2, "shortest_Å": 2.67, "mean_Å": 2.82}}, "charge_e": 0.66, "volume_Å³": 12.3, "moment_μB": 0.0, "atoms_near": "N -0.75 1.68 0.94; N -0.51 -1.43 1.42; Ru 0.79 2.24 -0.54; Ru 2.52 -0.40 -0.36; Ta 1.03 -2.41 0.53; N -2.59 -0.55 -1.06; Ta -2.16 -1.99 0.43; Ru 0.87 -1.79 -2.32; Ru 1.88 0.88 -2.46; Ru 0.76 2.54 2.11; Ta -1.64 -1.52 -2.64"}, "moving_most_across_the_top": "the guest", "at_the_end": {"neighbours": {"Ru": {"count": 6, "shortest_Å": 2.48, "mean_Å": 2.66}, "Ta": {"count": 4, "shortest_Å": 2.81, "mean_Å": 3.09}}, "charge_e": 0.28, "volume_Å³": 13.0, "moment_μB": 0.0}, "jump_Å": 3.14, "neighbours_left_behind": 8, "other_atoms_that_moved_over_1_Å": [], "band": [[0.0, 0.0], [0.1, 0.21], [0.2, 0.22], [0.2, 0.19], [0.7, 0.22], [1.0, 0.41], [0.8, 0.36], [0.8, 0.28], [1.9, 0.58], [3.1, 0.23], [3.1, 0.18]], "other_bands'_tops_eV": ["0.58"], "moved_with_spin": false, "rise_in_the_cell's_pressure_from_start_to_top_GPa": -0.28, "estimated_change_at_a_relaxed_volume_eV": {"barrier": -0.02}}}, {"hop": 3, "cell": 2, "between_sites_of": "Ta", "doubts": ["Some of these results are doubtful; see the notes after them."], "barrier_eV": {"r²SCAN": 0.1, "PBEsol": 0.14, "RPBE": 0.09}, "end_over_start_eV": {"r²SCAN": -0.59, "PBEsol": -0.58, "RPBE": -0.62}, "substitution_energy_eV": {"r²SCAN": 2.09, "PBEsol": 2.19, "RPBE": 1.97}, "binding_to_the_vacancy_eV": {"r²SCAN": -0.55, "PBEsol": -0.53, "RPBE": -0.45}, "activation_over_the_host's_own_atom_eV": {"r²SCAN": -0.9, "PBEsol": -1.0, "RPBE": -0.89}, "barrier_of_the_host's_own_atom_eV": {"r²SCAN": 1.54, "PBEsol": 1.68, "RPBE": 1.43}, "vacancy's_formation_energy_with_no_guest_eV": {"r²SCAN": 2.91, "PBEsol": 3.19, "RPBE": 2.65}, "log10_of_the_hop's_rate_per_s": {"100 °C": {"r²SCAN": 11.6, "PBEsol": 11.0, "RPBE": 11.6, "spread": 0.6}, "400 °C": {"r²SCAN": 12.4, "PBEsol": 12.1, "RPBE": 12.5, "spread": 0.4}}, "in_r²SCAN": {"with_no_vacancy": {"distance_from_the_site_Å": 0.2, "neighbours": {"N": {"count": 2, "shortest_Å": 2.08, "mean_Å": 2.1}, "Ru": {"count": 3, "shortest_Å": 2.54, "mean_Å": 2.63}, "Ta": {"count": 4, "shortest_Å": 2.9, "mean_Å": 3.0}}, "charge_e": 0.67, "volume_Å³": 12.1, "moment_μB": 0.0}, "at_the_start": {"neighbours": {"N": {"count": 2, "shortest_Å": 1.91, "mean_Å": 2.0}, "Ru": {"count": 3, "shortest_Å": 2.5, "mean_Å": 2.75}, "Ta": {"count": 3, "shortest_Å": 2.86, "mean_Å": 3.06}}, "charge_e": 0.78, "volume_Å³": 12.6, "moment_μB": 0.0, "atoms_near": "N -0.64 -1.34 1.21; N 1.97 0.15 0.67; Ru 0.01 0.76 -2.38; Ru -2.21 1.04 -1.04; Ta 2.35 1.16 -1.13; N 0.50 2.58 1.31; Ta -2.51 -1.43 0.64; Ru -1.97 -1.30 -2.03; Ta 0.01 -3.11 1.25; Ta 2.26 1.88 1.92; N 1.68 -3.12 0.20; Ru -1.28 3.30 0.27; Ta 3.15 -1.46 0.83"}, "at_the_top": {"neighbours": {"N": {"count": 2, "shortest_Å": 1.9, "mean_Å": 2.01}, "Ru": {"count": 3, "shortest_Å": 2.47, "mean_Å": 2.77}, "Ta": {"count": 2, "shortest_Å": 2.87, "mean_Å": 2.94}}, "charge_e": 0.78, "volume_Å³": 12.6, "moment_μB": 0.0, "cell's_moment_μB": 1.1, "atoms_near": "N -0.63 -1.40 1.13; N 2.01 0.14 0.65; Ru 0.05 0.83 -2.33; Ru -2.27 0.96 -1.18; Ta 2.36 1.17 -1.15; N 0.59 2.54 1.26; Ta -2.52 -1.50 0.60; Ru -1.00 2.93 0.01; Ru -2.01 -1.36 -2.07; Ta 0.00 -3.17 1.20; Ta -2.96 1.51 1.24; Ta 2.34 1.86 1.92; Ta 3.14 -1.48 0.82"}, "moving_most_across_the_top": "Ru, 3.1 Å from the guest", "at_the_end": {"neighbours": {"N": {"count": 1, "shortest_Å": 2.1, "mean_Å": 2.1}, "Ru": {"count": 5, "shortest_Å": 2.59, "mean_Å": 2.71}, "Ta": {"count": 3, "shortest_Å": 2.83, "mean_Å": 3.08}}, "charge_e": 0.52, "volume_Å³": 12.3, "moment_μB": 0.0}, "jump_Å": 1.96, "neighbours_left_behind": 3, "other_atoms_that_moved_over_1_Å": [], "band": [[0.0, 0.0], [0.0, 0.06], [0.0, 0.14], [0.0, 0.06], [0.2, 0.0], [0.5, -0.01], [1.1, -0.15], [1.5, -0.46], [2.0, -0.57]], "moved_with_spin": false, "rise_in_the_cell's_pressure_from_start_to_top_GPa": 0.28, "estimated_change_at_a_relaxed_volume_eV": {"barrier": 0.01}}, "notes_on_the_results": {"doubts": ["The motion across the top is chiefly that of other atoms, so the barrier of the hopping atom's own step may differ."]}}, {"hop": 4, "cell": 3, "between_sites_of": "Ru", "no_barrier": "From both sites the guest relaxed to within 1 Å of one place, so it makes no hop between them.", "substitution_energy_eV": {"r²SCAN": 0.49, "PBEsol": 0.32, "RPBE": 0.4}, "binding_to_the_vacancy_eV": {"r²SCAN": -0.08, "PBEsol": -0.24, "RPBE": -0.19}, "barrier_of_the_host's_own_atom_eV": {"r²SCAN": 2.09, "PBEsol": 2.05, "RPBE": 1.98}, "vacancy's_formation_energy_with_no_guest_eV": {"r²SCAN": 0.49, "PBEsol": 0.74, "RPBE": 0.46}, "in_r²SCAN": {"with_no_vacancy": {"distance_from_the_site_Å": 0.2, "neighbours": {"Ru": {"count": 5, "shortest_Å": 2.72, "mean_Å": 2.91}, "Ta": {"count": 7, "shortest_Å": 2.72, "mean_Å": 2.98}}, "charge_e": -0.04, "volume_Å³": 14.1, "moment_μB": 0.0}, "at_the_start": {"neighbours": {"N": {"count": 1, "shortest_Å": 2.0, "mean_Å": 2.0}, "Ru": {"count": 4, "shortest_Å": 2.65, "mean_Å": 2.81}, "Ta": {"count": 5, "shortest_Å": 2.63, "mean_Å": 2.84}}, "charge_e": 0.2, "volume_Å³": 13.2, "moment_μB": 0.0}}}], "run_times": ["r²SCAN relaxations and elastic bands in our DFT code, for a hop into a vacancy, 4 runs (107 atoms): 36 to 71 s each on one H200.", "searches for lower electronic states, and single points in r²SCAN, PBEsol and RPBE, in our DFT code, 6 runs (107 to 108 atoms): 45 to 153 s each on one H200.", "a search for paths on the learned potential PET-MAD-S 1.6, 4 runs (107 atoms): 113 to 660 s each on 4 vCPUs (AMD EPYC).", "r²SCAN relaxations and elastic bands in our DFT code, for a hop into a vacancy, 4 runs (107 atoms): 27 to 77 s each on one H100.", "searches for lower electronic states, and single points in r²SCAN, PBEsol and RPBE, in our DFT code, 9 runs (107 to 108 atoms): 48 to 178 s each on one H100.", "r²SCAN relaxations in our DFT code, of a guest on the host's site, 4 runs (108 atoms): 377 to 896 s each on 8 vCPUs (AMD EPYC, Intel Xeon).", "r²SCAN relaxation of an element's crystal in our DFT code, 3 runs (1 to 2 atoms): 9 to 12 s each on 8 vCPUs (AMD EPYC).", "PBEsol relaxation of an element's crystal in our DFT code, 3 runs (1 to 2 atoms): 6 to 9 s each on 8 vCPUs (AMD EPYC).", "RPBE relaxation of an element's crystal in our DFT code, 3 runs (1 to 2 atoms): 7 to 9 s each on 8 vCPUs (AMD EPYC)."]}